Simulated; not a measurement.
{"formula": "Ga2TeSe4", "space_group": "I4/m", "property": "point defect", "of": {"defect": "N on Se's site"}, "method": {"name": "HSE06 supercell at one k-point, with the atoms held where r²SCAN+rVV10 left them after a search in PBEsol, and corrected for its size", "program": "VASP 6.6.1, with our DFT code for the band gap and the permittivities, and pydefect 0.10.1 for the correction", "known_error": "Only two deep acceptors' levels were checked, which were 0.06 and 0.13 eV deeper than measured; it binds localised holes less deeply than our study in r²SCAN, by up to 2 eV in the widest gaps."}, "notes": ["Charges from +3 to −1 were calculated, in a supercell of 56 atoms whose images lie 12.4 Å apart. There, at one mean-value k-point, away from Γ, VASP relaxed 16 defect structures with PBEsol, and then, with r²SCAN+rVV10, the best at each charge that the defect held. A relaxation stops, often at its first step in the second functional, once it is predicted to gain under 4 meV more in the first or 8 meV in the second, and that gain is counted. One that runs out of steps may have up to 50 meV left. The size correction (after Kumagai and Oba) uses a static permittivity of 10 to 23 by axis.", "Only the nearest neighbours are listed, so longer bonds may be left out.", "The remaining notes are on the crystal's structure and ground state.", "The gap in r²SCAN+rVV10 is typically 20 to 30% too narrow, by our tests."], "caution": "Some of these results are doubtful; see the notes after them.", "structure": {"cell": {"a": 7.509, "c": 6.402}, "sites": [["Ga", "4d", 0, 0.5, 0.25], ["Te", "2a", 0, 0, 0], ["Se", "8h", 0.1769, 0.3329, 0]], "relaxed_in": "r²SCAN+rVV10", "starting_structure": "a calculated one, made by putting other elements into a structure from the Materials Project or the Crystallography Open Database and relaxing it with the learned potential PET-OMat"}, "values": {"host_band_gap_eV": 2.2, "stable_charges": [1, 0, -1], "further_charges_may_be_stable": true, "transition_levels": [{"charges": "+1/0", "above_valence_band_eV": 0.02, "below_conduction_band_eV": 2.18}, {"charges": "0/-1", "above_valence_band_eV": 0.43, "below_conduction_band_eV": 1.77}]}, "ground_state": {"method": "r²SCAN+rVV10", "program": "our DFT code", "energy_above_hull_meV_per_atom": 0, "magnetic_order": "none"}, "notes_on_the_results": {"notes": ["VASP then ran HSE06 on five of the defect's structures and on the perfect cell, with the atoms held. Those are the states that were stable in r²SCAN or might become so, and the hybrid hasn't tested any other charge. The valence-band top is the perfect cell's highest level, moved by r²SCAN's step from its k-point to the true top, and the gap of 2.2 eV is HSE06's by our DFT code. These values leave out spin–orbit coupling, which hardly changes the ground state's gap.", "As the Fermi level rises through the gap, the defect's charge goes from +1 to 0, then −1. (+1/0) lies 0.02 eV above the valence-band top and 2.18 eV below the conduction-band bottom. (0/−1) lies 0.43 eV above the valence-band top and 1.77 eV below the conduction-band bottom.", "Counting from the valence-band top, the study from r²SCAN+rVV10's energies, in the same gap, has (0/−1) at 0.48 eV. That study's energy at a charge of 0 isn't plain r²SCAN's, whose self-interaction tends to spread a carrier. The trapped hole's energy is taken from its orbital, as calculated in the same structure without that carrier.", "At a charge of −1, it has 2 Ga at 1.92 Å and 1 Te at 2.05 Å, where Se had 2 Ga at 2.43 Å and 1 Te at 2.83 Å, and lies 0.7 Å off the site. At a charge of 0, with one unpaired electron and 59% of the atoms' spin on one Te, it has 2 Ga at 1.95 Å and 1 Te at 2.00 Å, where Se had 2 Ga at 2.43 Å and 1 Te at 2.83 Å, and lies 0.7 Å off the site. At a charge of +1, it has 2 Ga at 1.98 Å and 1 Te at 1.98 Å, where Se had 2 Ga at 2.43 Å and 1 Te at 2.83 Å, and lies 0.7 Å off the site, and one Te atom has moved 1.0 Å off its site.", "With self-interaction taken out, the study in r²SCAN traps a hole 0.48 eV from the valence-band top, at a charge of 0. Methods can differ by half an eV or more on such a carrier, even on one structure.", "No starting structure put a second hole into the first one's distortion, so a state with two may lie lower than any here, which would deepen its level or add one.", "The level (+1/0) lies so near the valence-band top that the charge +1 may not be stable."]}, "run_times": {"this_property": ["Our DFT code, r²SCAN single point, 2 runs (7 atoms): 6 s (45 k-points) and 11 s (6×6×6 k-mesh) on 4 vCPUs (AMD EPYC).", "Our DFT code, r²SCAN single point with band energies, 3 runs (7 atoms, 45 k-points): from 6 s to 9 s (both of those: bands at 45 k-points) on 4 vCPUs (AMD EPYC), summing to 24 s.", "Our DFT code, HSE06 single point with band energies (7 atoms, 45 k-points, bands at 8 k-points): 3.1 min on 16 vCPUs (Intel Xeon).", "Our DFT code, r²SCAN single point with band energies (7 atoms, 108 k-points, bands at 4 k-points): 7 s on 4 vCPUs (Intel Xeon).", "Our DFT code, r²SCAN DFPT Γ-point phonons, permittivity and Born charges with their ground state (7 atoms, 96 k-points, further k-points of its own for the field's response): 39 s on 16 vCPUs (Intel Xeon).", "pydefect, finite-size charge corrections, 49 runs: 2 to 5 s each on 4 vCPUs (AMD EPYC), summing to 2.4 min.", "Its runs, timed or not, include those on the perfect crystal, and the semilocal search for the defect's structures."]}}